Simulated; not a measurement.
{"material": "amorphous Ge₁₇Te₄₅Se₃₈", "family": "selector and phase-change alloys", "design": {"base": "Te", "second": "Ge", "second_percent": 17, "third": "Se", "third_percent": 38, "fourth": null, "fourth_percent": 0}, "nominal_atomic_percent": {"Ge": 17.0, "Se": 38.0, "Te": 45.0}, "method": "One cell of this glass, which learned potentials quenched from the melt and DFT then relaxed. One cell's values scatter about the glass's. The melts were cooled under a load, which was chosen to bring six trial glasses near their measured densities. So fast a quench leaves more disorder than a real glass has, and the composition may really crystallise or unmix. VASP then calculated the cells in r²SCAN+rVV10 at one k-point, without spin. A cell counts as relaxed if no force is over 0.15 eV/Å. A learned potential proposes how the ions follow a strain or a field, and directions in which it slides are pinned. That can leave one cell's modulus a fifth too high. The moduli are Voigt's averages, an upper bound. Neighbours are counted within 0.4 Å of the sum of their covalent radii but not across four-membered rings, and their means are over the atoms. The mean bond length averages each kind of bond's median. The formation energy is from the elements' crystals and molecules, whose runs had their own cutoff and k-meshes, with no correction. The electrons' responses are plain r²SCAN's. The spectrum is of independent electrons on a finer mesh, with the empty bands raised by HSE06's shift. Tauc's line is fitted where α is 100,000 to 400,000 per cm. The index is at 1550 nm, from that spectrum alone. The index leaves out the defects' absorption, below the Tauc gap or under 0.25 eV in r²SCAN. A nearly gapless cell's index can be a fifth from the others'.", "check_against_measurements": {"summary": "Against measurements on chalcogenide films and glasses, this method's mean error, and its root-mean-square error in a change, were: density 3% low and 4% (32 cases, and 1 with no value); Young's modulus 14% low and 20% (32 cases); index 7% high and 11% (18 cases); dielectric constant κ 4% high and 24% (8 cases, and 2 with no value); Tauc gap 22% low and 29% (27 cases). Over amorphous materials of all sorts, they were 1% high and 2% for 50 bond lengths, and 1% high and 13% for 53 coordination numbers. Between like materials the Tauc gap did no better than predicting no change. There were too few cases to judge dielectric constant κ. No formation energy or thermal conductivity was compared.", "properties": {"density": {"bar": "met", "least_change_taken_as_resolved": "10%"}, "Young's modulus": {"bar": "missed, with an error in a change of 20%, against a bar of 13% and 44% for predicting no change", "least_change_taken_as_resolved": "22%"}, "refractive index": {"bar": "missed, with an error in a change of 11%, against a bar of 3.5% and 22% for predicting no change", "least_change_taken_as_resolved": "13%"}, "mean bond length": {"bar": "missed, with an error in a change of 2.7% among films, against a bar of 2% and 22% for predicting no change", "least_change_taken_as_resolved": "4%"}, "mean coordination number": {"bar": "missed, with an error in a change of 13% (15% among films), against a bar of 10% and 69% for predicting no change", "least_change_taken_as_resolved": "17%"}}, "failed": {"Tauc gap, between like materials": "an error in a change of 29%, against a bar of 9% and 24% for predicting no change"}}, "atoms_in_the_cell": {"Ge": 17, "Se": 38, "Te": 45}, "density_g_per_cm3": 5.01, "youngs_modulus_gpa": 15.026, "mean_coordination": 2.4, "mean_bond_length_angstrom": 2.559, "formation_energy_ev_per_atom": -0.035, "bulk_modulus_gpa": 12.974, "shear_modulus_gpa": 5.748, "failures": [], "structure_from_the_learned_potential": {"cubic_cell_side_angstrom": 14.861, "positions_angstrom": {"Ge": [[14.46, 11.735, 9.316], [2.816, 3.53, 9.0], [8.949, 12.414, 14.735], [5.104, 8.373, 0.128], [6.795, 7.563, 11.749], [8.504, 7.077, 9.248], [4.198, 12.858, 3.181], [4.825, 1.513, 4.406], [7.569, 5.971, 5.626], [11.001, 12.494, 8.791], [6.667, 10.849, 1.995], [4.292, 4.262, 5.696], [5.291, 11.306, 8.307], [5.401, 11.816, 0.115], [3.096, 12.37, 10.393], [12.825, 9.157, 0.14], [12.739, 12.694, 14.055]], "Se": [[14.485, 14.032, 8.893], [3.109, 3.101, 3.969], [9.707, 14.458, 0.897], [4.95, 3.071, 9.974], [13.965, 14.322, 12.826], [1.448, 4.072, 10.9], [5.65, 8.764, 2.426], [6.412, 12.322, 3.809], [3.869, 10.238, 14.108], [2.968, 5.3, 7.391], [6.986, 12.506, 13.368], [8.835, 12.37, 9.794], [4.982, 10.91, 10.644], [14.282, 7.939, 11.085], [8.229, 5.736, 11.195], [7.665, 9.112, 10.172], [12.323, 11.015, 10.12], [10.421, 3.318, 12.776], [9.344, 0.995, 8.048], [12.02, 5.947, 9.223], [12.034, 9.634, 2.277], [14.249, 10.857, 14.163], [1.136, 11.219, 11.079], [8.72, 7.837, 4.779], [10.996, 8.75, 13.494], [4.199, 13.702, 0.92], [3.368, 12.783, 8.034], [6.982, 5.851, 7.902], [8.939, 10.626, 1.46], [5.691, 2.467, 6.418], [6.563, 1.361, 2.779], [7.247, 8.135, 14.012], [5.428, 5.988, 4.529], [4.501, 7.261, 11.29], [8.562, 3.967, 4.84], [14.269, 7.204, 0.149], [3.575, 14.417, 4.844], [10.606, 7.672, 8.345]], "Te": [[10.679, 3.745, 8.573], [8.044, 1.323, 10.292], [1.793, 6.878, 3.94], [8.327, 3.516, 14.64], [1.022, 7.668, 13.132], [2.236, 9.203, 8.012], [5.828, 3.466, 1.513], [14.43, 8.737, 3.396], [3.599, 6.248, 0.298], [10.967, 4.361, 5.754], [14.822, 10.386, 7.062], [14.693, 13.453, 5.851], [7.418, 12.799, 7.703], [4.706, 0.581, 9.202], [11.95, 13.43, 1.58], [0.33, 12.633, 3.121], [14.274, 2.536, 7.495], [10.584, 11.962, 12.767], [13.78, 0.928, 4.52], [13.307, 3.28, 14.109], [2.015, 1.369, 7.876], [10.755, 6.284, 14.044], [4.466, 5.089, 12.737], [4.472, 2.241, 14.264], [10.008, 0.878, 12.172], [3.331, 14.71, 11.588], [1.126, 3.356, 0.198], [8.098, 9.878, 6.325], [7.082, 1.278, 13.42], [13.87, 5.569, 6.483], [0.1, 4.741, 4.043], [11.835, 0.083, 8.734], [10.179, 13.156, 4.645], [11.205, 11.33, 6.452], [13.891, 3.45, 10.133], [11.029, 0.908, 5.048], [2.449, 10.95, 3.547], [12.542, 7.718, 5.137], [12.131, 2.817, 1.661], [11.989, 5.402, 2.766], [1.192, 7.084, 9.493], [5.302, 9.34, 6.622], [1.273, 13.952, 14.16], [9.48, 6.175, 1.597], [1.05, 0.892, 1.417]]}}, "structure_relaxed_by_dft": {"cubic_cell_side_angstrom": 14.899, "positions_angstrom": {"Ge": [[14.528, 11.744, 9.414], [2.745, 3.518, 9.0], [8.98, 12.41, 14.793], [5.083, 8.431, 0.123], [6.859, 7.702, 11.797], [8.541, 7.208, 9.291], [4.202, 12.918, 3.172], [4.743, 1.578, 4.382], [7.574, 5.963, 5.727], [11.083, 12.541, 8.866], [6.654, 10.862, 2.013], [4.242, 4.29, 5.787], [5.371, 11.352, 8.366], [5.422, 11.852, 0.124], [3.103, 12.395, 10.418], [12.871, 9.222, 0.006], [12.788, 12.767, 14.132]], "Se": [[14.598, 14.04, 9.003], [3.003, 3.176, 4.058], [9.696, 14.508, 0.834], [4.871, 3.008, 9.932], [13.99, 14.358, 12.82], [1.378, 4.036, 10.944], [5.603, 8.772, 2.429], [6.397, 12.33, 3.841], [3.853, 10.289, 14.142], [2.949, 5.372, 7.47], [7.038, 12.444, 13.398], [8.902, 12.569, 9.919], [5.038, 11.0, 10.699], [14.215, 7.908, 11.246], [8.36, 5.908, 11.293], [7.771, 9.269, 10.239], [12.384, 10.997, 10.168], [10.363, 2.877, 12.9], [9.501, 1.109, 8.076], [11.921, 6.064, 9.386], [11.873, 9.466, 2.102], [14.364, 10.994, 14.417], [1.177, 11.222, 11.171], [8.649, 7.805, 4.738], [11.444, 8.592, 13.104], [4.278, 13.786, 0.921], [3.393, 12.755, 8.049], [6.972, 5.967, 8.003], [8.96, 10.683, 1.551], [5.644, 2.463, 6.427], [6.469, 1.576, 2.727], [7.243, 8.146, 14.105], [5.456, 5.94, 4.582], [4.577, 7.428, 11.279], [8.631, 3.918, 5.059], [14.457, 7.423, 0.466], [3.556, 14.478, 4.834], [10.626, 7.703, 8.277]], "Te": [[10.655, 3.732, 8.703], [8.002, 1.48, 10.202], [1.666, 6.881, 3.745], [8.347, 3.372, 14.583], [1.045, 7.578, 13.205], [2.282, 9.108, 8.18], [5.641, 3.645, 1.51], [14.348, 8.772, 3.202], [3.521, 6.319, 0.158], [10.974, 4.344, 5.967], [0.052, 10.307, 7.231], [14.822, 13.55, 5.882], [7.535, 12.77, 7.759], [4.624, 0.536, 9.055], [11.916, 13.499, 1.596], [0.352, 12.695, 3.176], [14.282, 2.795, 7.564], [10.667, 11.867, 12.887], [13.826, 0.895, 4.489], [13.124, 3.008, 14.248], [1.89, 1.445, 7.758], [11.91, 6.06, 13.449], [4.476, 5.2, 12.649], [4.365, 2.407, 14.248], [9.707, 0.521, 12.095], [3.293, 14.792, 11.462], [0.867, 3.455, 0.346], [8.146, 9.824, 6.342], [6.776, 1.272, 13.32], [13.951, 5.892, 6.698], [0.004, 4.797, 4.325], [11.985, 0.086, 8.831], [10.124, 13.258, 4.699], [11.235, 11.446, 6.491], [13.87, 3.287, 10.283], [11.121, 0.918, 5.126], [2.467, 10.995, 3.482], [12.563, 7.842, 5.139], [12.055, 2.588, 1.877], [12.093, 5.255, 2.629], [1.251, 7.042, 9.825], [5.318, 9.419, 6.658], [1.28, 14.065, 14.118], [10.138, 5.897, 0.63], [1.026, 0.91, 1.385]]}}, "run_times": ["melt and quench on a learned NEP in LAMMPS, and an anneal on PET-MAD-S 1.6, 6 runs (100 atoms): 972 to 1,249 s each on 4 vCPUs (AMD EPYC).", "r²SCAN+rVV10 relaxation in VASP, 6 runs (100 atoms): 773 to 2,276 s each on 16 vCPUs (AMD EPYC, Intel Xeon).", "r²SCAN response to a field in VASP, with no result, 3 runs: 148 to 4,271 s each on 16 vCPUs (AMD EPYC, Intel Xeon).", "r²SCAN+rVV10 elastic constants in VASP, 6 runs (100 atoms): 710 to 1,393 s each on 16 vCPUs (AMD EPYC, Intel Xeon).", "HSE06 levels in VASP, 4 runs (100 atoms): 177 to 291 s each on 16 vCPUs (AMD EPYC, Intel Xeon).", "r²SCAN optical spectrum in VASP, 4 runs (100 atoms): 520 to 923 s each on 16 vCPUs (AMD EPYC, Intel Xeon).", "r²SCAN response to a field in VASP (100 atoms): 2,826 s on 16 vCPUs (AMD EPYC).", "r²SCAN+rVV10 force constants in VASP (100 atoms): 747 s on 16 vCPUs (AMD EPYC)."]}